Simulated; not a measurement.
{"formula": "GdSI", "space_group": "Pmmn", "property": "dielectric response", "method": {"name": "r²SCAN+rVV10 finite displacements for the vibrations and the Born charges, by forces and Berry phases, and HSE06 perturbation theory for the electronic permittivity, at 0 K, in its magnetic order and averaged over that order's domains", "program": "dft", "known_error": "In our tests of this method on magnetic insulators in which HSE06 gave a value, most of them with a U, the electronic permittivity was typically 5% from the measured one (12 crystals, whose mean errors reached 10%), and the static one typically 7% (15, many measured at room temperature, whose mean errors reached 21%), but no tested crystal was made of layers or chains."}, "notes": ["Perturbation theory here doesn't take r²SCAN with spin, so the electronic permittivity is HSE06's, on the same structure.", "The indices and the reflectance, at normal incidence, hold well below the gap and above the vibrations, and the polarisability is by Clausius and Mossotti's relation. A single permittivity is a mean over directions, and the single index and the reflectance follow from the mean electronic permittivity. The principal indices are listed lowest first, and the birefringence is their spread.", "Tensors have x along a and y in the plane of a and b, and a Born tensor is that of the atom at its site's listed position, with a row for each direction of the field.", "The listed frequencies are harmonic, at Γ and transverse, with each degenerate set given once. Stability away from Γ wasn't calculated.", "The values leave out spin–orbit coupling.", "The remaining notes are on the crystal's structure and ground state.", "The gap in r²SCAN+rVV10 is typically 20 to 30% too narrow, by our tests.", "With spin–orbit coupling a gap in r²SCAN+rVV10 is usually too narrow, so it needn't be nearer the real one than the gap without.", "r²SCAN+rVV10 can choose the wrong magnetic order, or give one to a crystal that really has none."], "values": {"static_permittivity": 9.07, "electronic_permittivity": 4.42, "ionic_permittivity": 4.65, "refractive_index": 2.1, "principal_refractive_indices": [1.994, 2.109, 2.197], "birefringence": 0.203, "reflectance_below_the_gap": 0.126, "electronic_polarisability_Å3_per_formula_unit": 13.3, "static_permittivity_tensor": [[11.5, 0, 0], [0, 10.3, 0], [0, 0, 5.38]], "electronic_permittivity_tensor": [[4.83, 0, 0], [0, 4.45, 0], [0, 0, 3.98]], "born_charges_e": [{"site": "Gd", "mean": 3.66, "tensor": [[4.3, 0, 0], [0, 4.02, 0], [0, 0, 2.66]]}, {"site": "S", "mean": -2.5, "tensor": [[-2.49, 0, 0], [0, -3.61, 0], [0, 0, -1.41]]}, {"site": "I", "mean": -1.16, "tensor": [[-1.81, 0, 0], [0, -0.41, 0], [0, 0, -1.25]]}], "infrared_active_frequencies_cm-1": [33, 96, 134, 192, 240, 240], "permittivity_that_each_adds": [0.59, 1.05, 0.21, 1.17, 0.26, 1.38], "other_optical_frequencies_cm-1": [43, 57, 69, 88, 105, 159, 206, 227, 299], "highest_polar_longitudinal_frequency_cm-1": 334}, "structure": {"origin_choice": 2, "cell": {"a": 4.232, "b": 5.376, "c": 9.202}, "sites": [["Gd", "2a", 0.25, 0.25, 0.1248], ["S", "2b", 0.25, 0.75, 0.0688], ["I", "2b", 0.25, 0.75, 0.6346]], "relaxed_in": "r²SCAN+rVV10", "starting_structure": "a calculated one from the Materials Project"}, "ground_state": {"method": "r²SCAN+rVV10", "program": "dft", "energy_above_hull_meV_per_atom": 14, "magnetic_order": "antiferromagnetic"}, "notes_on_the_results": {"notes": ["Light that passes straight through the layers has indices of 2.109 and 2.197, which differ by 0.088.", "For a field straight across the layers the static permittivity is 5.38. Of the 4.65 that the ions add to the mean permittivity, 1.38 comes from the vibration at 240 cm⁻¹ (kinetic energy 84% S and 16% Gd), 1.17 from that at 192 cm⁻¹ (86% S and 14% Gd) and 1.05 from that at 96 cm⁻¹ (60% I and 37% Gd). The lowest vibration that adds 0.1 or more is at 33 cm⁻¹ (60% I and 34% Gd), and adds 0.59. The polar vibrations' mean frequency, weighted by what each adds and taken over inverse squares, is 80 cm⁻¹.", "The lowest optical vibration's kinetic energy is 60% I and 34% Gd, and the highest one's 96% S.", "The structure's symmetry forbids piezoelectricity.", "For comparison, the crystal was relaxed again and calculated wholly in PBEsol, without dispersion forces. Its volume there is 0.7% larger. Its gap on the k-mesh is then 1.79 eV. That gives a mean electronic permittivity of 5.15 and a static one of 9.78, with the lowest vibration at 29 cm⁻¹. That relaxation, and any run in PBEsol with phonons or Berry phases, count in this record's times, but not in its values.", "The remaining notes are on the crystal's structure and ground state.", "The crystal lies 14 meV per atom above another structure of this formula, one built by analogy with a form of SmSI, in space group R-3m."]}, "run_times": {"this_property": ["r²SCAN+rVV10 finite-difference Γ-point phonons with their ground state (12 atoms, 45 k-points, spin-polarised): 3.7 min on 16 vCPUs (AMD EPYC).", "r²SCAN+rVV10 single point with Berry-phase polarisation, 10 runs (12 atoms, 100 k-points, spin-polarised): 14 to 43 s each on 16 vCPUs (AMD EPYC), summing to 6.2 min.", "HSE06 single point (12 atoms, 16 k-points, spin-polarised): 42 s on 16 vCPUs (AMD EPYC).", "HSE06 DFPT permittivity and Born charges with their ground state (12 atoms, 16 k-points, further k-points of its own for the field's response, spin-polarised): 8.4 min on 32 vCPUs (AMD EPYC).", "PBEsol single point (12 atoms, 32 k-points, spin-polarised): 15 s on 4 vCPUs (AMD EPYC).", "PBEsol relaxation, 2 runs (12 atoms, spin-polarised): 12 s (100 k-points, 2 steps) and 14 s (32 k-points, 7 steps) on 16 vCPUs (AMD EPYC).", "PBEsol single point with band energies, 3 runs (12 atoms, 100 k-points, spin-polarised): from 13 s (bands at 20 k-points) to 20 s (bands at 69 k-points) on 16 vCPUs (AMD EPYC), summing to 51 s.", "PBEsol DFPT Γ-point phonons, permittivity and Born charges with their ground state (12 atoms, 45 k-points, further k-points of its own for the field's response, spin-polarised): 1.8 min on 16 vCPUs (AMD EPYC).", "Together these used 8.1 vCPU-hours."]}}